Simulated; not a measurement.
{"formula": "AgZrSi2O7", "space_group": "C2", "property": "electric field gradients and quadrupole couplings", "method": {"name": "r²SCAN", "program": "dft", "known_error": "In our tests on 74 crystals, none a known magnet or with a U, 83 quadrupole couplings lay typically 10% from the measured ones, but small ones can be far off, and in four salts with nearly degenerate d orbitals Fe's Mössbauer splittings were mostly 1.6 to 3 times too large."}, "notes": ["The gradients are for atoms at rest. Vzz is the tensor's principal value of largest size. A coupling is the size of eQVzz/h, for the isotope's tabulated quadrupole moment Q (Stone, IAEA, INDC(NDS)-0833, 2021). A site's number counts its element's sites in the structure's order.", "The gradients are those of the magnetic state, whose order, uneven filling of the orbitals or slight distortion can give a site a gradient or an asymmetry that the structure's symmetry forbids. Where it makes a site's atoms differ, the largest is given. An NQR line leaves out the hyperfine field of that order, which would split it.", "The remaining notes are on the crystal's structure and ground state.", "r²SCAN can choose the wrong magnetic order, or give one to a crystal that really has none."], "caution": "Some of these results are doubtful; see the notes after them.", "values": {"sites": {"Ag": {"Vzz_1e21_V_per_m2": -12.4, "asymmetry": 0.18}, "Zr": {"Vzz_1e21_V_per_m2": 8.74, "asymmetry": 0.21, "isotope": "91Zr", "quadrupole_coupling_size_MHz": 37.2, "highest_NQR_line_MHz": 11.1}, "Si": {"Vzz_1e21_V_per_m2": 1.21, "asymmetry": 0.73}, "O1": {"Vzz_1e21_V_per_m2": 8.38, "asymmetry": 0.25, "Vzz_axis": "at 18° to its shortest bond (to Si)", "isotope": "17O", "quadrupole_coupling_size_MHz": 5.19, "highest_NQR_line_MHz": 1.54}, "O2": {"Vzz_1e21_V_per_m2": 6.84, "asymmetry": 0.99, "isotope": "17O", "quadrupole_coupling_size_MHz": 4.24, "highest_NQR_line_MHz": 1.12}, "O3": {"Vzz_1e21_V_per_m2": 4.85, "asymmetry": 0.39, "Vzz_axis": "towards a neighbouring Si", "isotope": "17O", "quadrupole_coupling_size_MHz": 3.0, "highest_NQR_line_MHz": 0.877}, "O4": {"Vzz_1e21_V_per_m2": -6.84, "asymmetry": 0.55, "Vzz_axis": "at 87° to its shortest bond (to Si)", "isotope": "17O", "quadrupole_coupling_size_MHz": 4.23, "highest_NQR_line_MHz": 1.21}}}, "structure": {"cell": {"a": 6.837, "b": 8.579, "c": 4.77, "beta": 103.77}, "sites": [["Ag", "2a", 0, 0, 0], ["Zr", "2a", 0, 0.6168, 0], ["Si", "4c", 0.2041, 0.2903, 0.4141], ["O", "2b", 0, 0.2321, 0.5], ["O", "4c", 0.1214, 0.8015, 0.2866], ["O", "4c", 0.1718, 0.4559, 0.251], ["O", "4c", 0.2463, 0.6535, 0.7999]], "relaxed_in": "r²SCAN", "starting_structure": "a calculated one from the Open Quantum Materials Database"}, "ground_state": {"method": "r²SCAN", "program": "dft", "energy_above_hull_meV_per_atom": 72, "magnetic_order": "antiferromagnetic"}, "notes_on_the_results": {"notes": ["By Löwdin's projections, O1's p orbital along the axis of Vzz holds 1.60 electrons, and the two across it 1.81 each on average; O2's p orbital along the axis of Vzz holds 1.62 electrons, and the two across it 1.75 each on average; O4's p orbital along the axis of Vzz holds 1.81 electrons, and the two across it 1.65 each on average. These counts move charge from anions to cations, so they compare only between sites with like neighbours, and to about 0.03 electron. In our tests such counts followed large changes of a gradient, but not always those of about 10%.", "Where the asymmetry is near 1, Vzz's sign and axis say little.", "The remaining notes are on the crystal's structure and ground state.", "Without a U, the gap in r²SCAN of a compound with moments on an open d shell can be several times too narrow."]}, "run_times": {"this_property": ["r²SCAN single point with electric field gradients (22 atoms, 144 k-points, spin-polarised): 28 s on 16 vCPUs (AMD EPYC).", "r²SCAN single point (22 atoms, 144 k-points, spin-polarised): 31 s on 16 vCPUs (AMD EPYC).", "Together these used 16 vCPU-minutes."]}}